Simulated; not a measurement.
{"formula": "MnS2O6F2", "space_group": "P-3", "property": "refractive index and optical absorption", "method": {"name": "r²SCAN+U+rVV10 by independent particles, moved to HSE06's gap, without excitons, local fields, phonons or spin–orbit coupling", "program": "dft", "known_error": "We have no test on magnets, and in our tests on 54 other crystals with direct gaps over 1.2 eV, it missed the refractive index measured below the gap by 3% on average."}, "notes": ["In a magnet one shift for all transitions is crude, and those within an ion's own shell, which colour many such crystals, are missing. Local fields would lower the index and the absorption most for light polarised perpendicular to its layers. In our tests on four layered semiconductors, that index less the one within the layers was 0.2 to 0.6 too high, so a large birefringence may be half the real one, and a small one many times too small or of the wrong sign.", "The onsets share the error of HSE06's gap. We have no test on such salts of divalent manganese, and in our tests on ten ionic halides without moments, to which it gave 4 to 6 eV, HSE06 was 1.1 to 2.6 eV narrower than the measured band gap.", "The remaining notes are on the crystal's structure and ground state.", "In our tests on oxides of divalent Mn or Ni, the gap in r²SCAN with a U was mostly too narrow, by up to 1.8 eV.", "r²SCAN+U+rVV10 can choose the wrong magnetic order, or give one to a crystal that really has none."], "values": {"refractive_index_at_long_wavelengths": 1.54, "electronic_permittivity": 2.36, "refractive_index_at_589_nm": 1.55, "refractive_index_at_589_nm_by_polarisation": {"across c": 1.57, "along c": 1.51}, "birefringence_at_long_wavelengths": 0.06, "birefringence_at_589_nm": 0.063, "abbe_number": 77, "onset_of_direct_absorption_at_1_per_μm_eV": 6.9, "onset_above_band_gap_eV": 0.51, "onset_of_direct_absorption_at_10_per_μm_eV": 8.47, "direct_absorption_at_589_nm_per_μm": 0, "efficiency_of_an_ideal_solar_cell_0.5_μm_thick_by_direct_absorption_percent": 0.0}, "structure": {"cell": {"a": 5.104, "c": 6.683}, "sites": [["Mn", "1a", 0, 0, 0], ["S", "2d", "1/3", "2/3", 0.2391], ["O", "6g", 0.0769, 0.3755, 0.188], ["F", "2d", "1/3", "2/3", 0.4723]], "relaxed_in": "r²SCAN+U+rVV10 (U = 1.7 eV on Mn)", "starting_structure": "a guess, made by putting other elements into another crystal's structure, and relaxing or resizing it with learned potentials"}, "ground_state": {"method": "r²SCAN+U+rVV10", "program": "dft", "energy_above_hull_meV_per_atom": 0, "magnetic_order": "antiferromagnetic"}, "notes_on_the_results": {"notes": ["Every transition is moved up by 1.22 eV, which makes the least direct gap 6.49 eV, as in HSE06. The band gap in HSE06 is 6.39 eV, and without phonons nothing is absorbed between the two.", "The transition across r²SCAN+U+rVV10's least direct gap is forbidden or nearly so: its Kane energy 2|p|²/m is under 0.01 eV. No transition at that point up to 3.0 eV higher has a mean Kane energy of 1 eV.", "Direct absorption that is under 1 per μm, but can still matter in a thick piece, begins at the least direct gap of 6.49 eV.", "Some polarisation reaches 1 per μm at 6.83 eV, and each has done so by 7.44 eV. But they don't all reach it at once until 7.84 eV. By axis, it is first reached at 6.89 eV across c and 7.39 eV along c.", "Up to 13 eV, the mean ε₂, smoothed, has peaks of 1.4 at 9.1 eV and 4.2 at 11.1 eV."]}, "run_times": {"this_property": ["HSE06 single point with band energies (22 atoms, 24 k-points, bands at 5 k-points, spin-polarised): 41 s on 16 vCPUs (AMD EPYC).", "r²SCAN+U+rVV10 single point with independent-particle optics, 2 runs (22 atoms, 144 k-points, spin-polarised): 48 s (1 k-point for the optics, 52 empty bands) and 20 min (76 empty bands) on 16 vCPUs (AMD EPYC).", "Together these used 5.8 vCPU-hours."]}}